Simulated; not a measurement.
{"formula": "TlCr3V2S8", "space_group": "Cm", "property": "electric field gradients and quadrupole couplings", "method": {"name": "r²SCAN", "program": "dft", "known_error": "In our tests on 74 crystals, none a known magnet or with a U, 83 quadrupole couplings lay typically 10% from the measured ones, but small ones can be far off, and in four salts with nearly degenerate d orbitals Fe's Mössbauer splittings were mostly 1.6 to 3 times too large."}, "notes": ["The gradients are for atoms at rest. Vzz is the tensor's principal value of largest size. A coupling is the size of eQVzz/h, for the isotope's tabulated quadrupole moment Q (Stone, IAEA, INDC(NDS)-0833, 2021). A site's number counts its element's sites in the structure's order.", "Spin–orbit coupling is left out, which can move the gradients at and beside Tl. In our tests it moved some heavy elements' by next to nothing, and Bi's in Bi₂Se₃ by over half.", "We haven't compared a gradient at Tl with measurement, so the known error doesn't cover it.", "The gradients are those of the magnetic state, whose order, uneven filling of the orbitals or slight distortion can give a site a gradient or an asymmetry that the structure's symmetry forbids. Where it makes a site's atoms differ, the largest is given. An NQR line leaves out the hyperfine field of that order, which would split it.", "The remaining notes are on the crystal's structure and ground state.", "r²SCAN can choose the wrong magnetic order, or give one to a crystal that really has none."], "caution": "Some of these results are doubtful; see the notes after them.", "values": {"sites": {"Tl": {"Vzz_1e21_V_per_m2": -4.44, "asymmetry": 0.04}, "Cr1": {"Vzz_1e21_V_per_m2": -0.98, "asymmetry": 0.08, "isotope": "53Cr", "quadrupole_coupling_size_MHz": 3.56, "highest_NQR_line_MHz": 1.78}, "Cr2": {"Vzz_1e21_V_per_m2": -1.69, "asymmetry": 0.22, "isotope": "53Cr", "quadrupole_coupling_size_MHz": 6.14, "highest_NQR_line_MHz": 3.09}, "Cr3": {"Vzz_1e21_V_per_m2": 1.0, "asymmetry": 0.95, "isotope": "53Cr", "quadrupole_coupling_size_MHz": 3.63, "highest_NQR_line_MHz": 2.07}, "V1": {"Vzz_1e21_V_per_m2": 2.55, "asymmetry": 0.51, "Vzz_axis": "towards a neighbouring S", "isotope": "51V", "quadrupole_coupling_size_MHz": 3.21, "highest_NQR_line_MHz": 0.669}, "V2": {"Vzz_1e21_V_per_m2": 2.74, "asymmetry": 0.47, "Vzz_axis": "towards a neighbouring S", "isotope": "51V", "quadrupole_coupling_size_MHz": 3.45, "highest_NQR_line_MHz": 0.722}, "S1": {"Vzz_1e21_V_per_m2": 2.65, "asymmetry": 0.8, "isotope": "33S", "quadrupole_coupling_size_MHz": 4.45, "highest_NQR_line_MHz": 2.45}, "S2": {"Vzz_1e21_V_per_m2": -2.12, "asymmetry": 0.07, "isotope": "33S", "quadrupole_coupling_size_MHz": 3.56, "highest_NQR_line_MHz": 1.78}, "S3": {"Vzz_1e21_V_per_m2": -2.16, "asymmetry": 0.63, "isotope": "33S", "quadrupole_coupling_size_MHz": 3.63, "highest_NQR_line_MHz": 1.93}, "S4": {"Vzz_1e21_V_per_m2": -2.35, "asymmetry": 0.32, "isotope": "33S", "quadrupole_coupling_size_MHz": 3.94, "highest_NQR_line_MHz": 2.0}, "S5": {"Vzz_1e21_V_per_m2": 2.39, "asymmetry": 0.81, "isotope": "33S", "quadrupole_coupling_size_MHz": 4.01, "highest_NQR_line_MHz": 2.21}, "S6": {"Vzz_1e21_V_per_m2": 1.62, "asymmetry": 0.95, "isotope": "33S", "quadrupole_coupling_size_MHz": 2.72, "highest_NQR_line_MHz": 1.55}, "S7": {"Vzz_1e21_V_per_m2": -2.51, "asymmetry": 0.4, "isotope": "33S", "quadrupole_coupling_size_MHz": 4.21, "highest_NQR_line_MHz": 2.16}, "S8": {"Vzz_1e21_V_per_m2": 2.37, "asymmetry": 0.06, "isotope": "33S", "quadrupole_coupling_size_MHz": 3.98, "highest_NQR_line_MHz": 1.99}}}, "structure": {"cell": {"a": 17.643, "b": 3.491, "c": 8.683, "beta": 104.26}, "sites": [["Tl", "2a", 0, 0, 0], ["Cr", "2a", 0.1467, 0, 0.4681], ["Cr", "2a", 0.1925, 0, 0.8179], ["Cr", "2a", 0.7816, 0, 0.1534], ["V", "2a", 0.4809, 0, 0.4911], ["V", "2a", 0.8386, 0, 0.508], ["S", "2a", 0.0618, 0, 0.6405], ["S", "2a", 0.251, 0, 0.3319], ["S", "2a", 0.3162, 0, -0.0008], ["S", "2a", 0.4032, 0, 0.6739], ["S", "2a", 0.5747, 0, 0.3188], ["S", "2a", 0.6577, 0, 0.9722], ["S", "2a", 0.7277, 0, 0.6412], ["S", "2a", 0.914, 0, 0.3222]], "relaxed_in": "r²SCAN", "starting_structure": "a calculated one from the Materials Project"}, "ground_state": {"method": "r²SCAN", "program": "dft", "energy_above_hull_meV_per_atom": 0, "magnetic_order": "antiferromagnetic"}, "notes_on_the_results": {"notes": ["By Löwdin's projections, V1's d orbitals hold 3.70 electrons, and dxy + dx²−y² − (dxz + dyz)/2 − dz² is +0.21, with z along the axis of Vzz; V2's d orbitals hold 3.72 electrons, and dxy + dx²−y² − (dxz + dyz)/2 − dz² is +0.23, with z along the axis of Vzz. These counts move charge from anions to cations, so they compare only between sites with like neighbours, and to about 0.03 electron. A positive imbalance makes Vzz more positive, but uneven p orbitals, which aren't counted, often outweigh it.", "Where the asymmetry is near 1, Vzz's sign and axis say little.", "The remaining notes are on the crystal's structure and ground state.", "Without a U, the gap in r²SCAN of a compound with moments on an open d shell can be several times too narrow."]}, "run_times": {"this_property": ["r²SCAN single point with electric field gradients (28 atoms, 96 k-points, spin-polarised): 1.7 min on 16 vCPUs (Intel Xeon).", "r²SCAN single point (28 atoms, 96 k-points, spin-polarised): 1.9 min on 16 vCPUs (Intel Xeon).", "Together these used 58 vCPU-minutes."]}}